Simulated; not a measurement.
{"formula": "PtAuSb", "space_group": "C2/m", "property": "Bader charges", "method": {"name": "r²SCAN, with Bader's analysis of the density", "program": "our DFT code", "known_error": "In our tests on over 100 crystals, our DFT code's and VASP's mean charges of an element differed by 0.01 e in the median, and by about 0.3 e at most, in perchlorates, where our DFT code's match a calculation with all the electrons."}, "notes": ["A Bader charge is not an oxidation state: in a salt it's usually smaller, and in an alloy it also counts how the atoms share the space.", "Our own script averages the atoms' charges, and gives any maximum of the density on a bond between two like atoms of a non-metal or metalloid to those atoms.", "Electrons between the atoms, as in an electride, count as an atom's unless the density has a maximum there.", "The values leave out spin–orbit coupling."], "structure": {"cell": {"a": 12.039, "b": 3.81, "c": 5.449, "beta": 109.5}, "sites": [["Pt", "4i", 0.1399, 0, 0.1721], ["Au", "4i", 0.4775, 0, 0.2375], ["Sb", "4i", 0.1931, 0, 0.6967]], "relaxed_in": "r²SCAN", "starting_structure": "a calculated one from the Alexandria database"}, "values": {"mean_charges_e": {"Pt": -0.58, "Au": -0.22, "Sb": 0.81}, "mean_basin_volumes_Å3": {"Pt": 20.0, "Au": 19.8, "Sb": 19.1}}, "ground_state": {"method": "r²SCAN", "program": "our DFT code", "energy_above_hull_meV_per_atom": 112, "magnetic_order": "none"}, "run_times": {"this_property": ["Our DFT code, r²SCAN single point with Bader charges (6 atoms, 800 k-points): 62 s on 4 vCPUs (Intel Xeon)."]}}